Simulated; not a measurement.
{"formula": "Ni6OF11", "space_group": "Amm2", "property": "band gap", "method": {"name": "HSE06, without phonons or spin–orbit coupling", "program": "dft", "known_error": "In our tests on 44 magnetic insulators of 3d metals, HSE06 missed the measured gap, mostly an edge of absorption, by 0.7 eV on average, and was usually too wide."}, "notes": ["Whether the gap is direct is left open, since the calculated cell is nearly 3 copies of a smaller one, whose bands it folds together.", "Excitations within a partly filled d shell can absorb light far below this gap.", "The remaining notes are on the crystal's structure and ground state.", "r²SCAN+U can choose the wrong magnetic order, or give one to a crystal that really has none."], "structure": {"cell": {"a": 3.066, "b": 19.858, "c": 6.556}, "sites": [["Ni", "2a", 0, 0, 0], ["Ni", "2b", 0.5, 0, 0.4822], ["Ni", "4d", 0, 0.1671, 0.4958], ["Ni", "4e", 0.5, 0.1667, 0.9949], ["O", "2a", 0, 0, 0.295], ["F", "2a", 0, 0, 0.6912], ["F", "4d", 0, 0.1659, 0.1926], ["F", "4d", 0, 0.1677, 0.7982], ["F", "4e", 0.5, 0.0661, 0.9903], ["F", "4e", 0.5, 0.1015, 0.4955], ["F", "4e", 0.5, 0.2327, 0.4957]], "relaxed_in": "r²SCAN+U (U = 2.4 eV on Ni)", "starting_structure": "a calculated one from the Materials Project"}, "values": {"band_gap_eV": 2.56, "gap_type": null, "least_direct_gap_eV": null, "sizes_of_the_largest_moments_within_atomic_spheres_μB": {"Ni": 1.82, "O": 0.84}}, "ground_state": {"method": "r²SCAN+U", "program": "dft", "energy_above_hull_meV_per_atom": 37, "band_gap_eV": 1.04, "magnetic_order": "ferrimagnetic"}, "run_times": {"this_property": ["HSE06 single point with band energies (18 atoms, 56 k-points, bands at 6 k-points, spin-polarised): 91 s on 16 vCPUs (Intel Xeon)."]}}